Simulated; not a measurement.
{"formula": "SmMoO4Cl", "space_group": "C2/m", "property": "phonon spectrum", "method": {"name": "harmonic phonons by finite displacements in r²SCAN", "program": "Our DFT code for the forces and phonopy 4.13 for the dynamical matrices, with our own scripts for the force constants, their interpolation and the sums", "known_error": "In our tests of r²SCAN on insulators without moments, the highest optical frequency at Γ, without any longitudinal shift, was typically 1.3% from the measured one (91 crystals) and the entropy at 298 K 1.2% (62), with nine in ten within about 6 and 4%, but one soft polar mode was 30% too low. Those tests had phonopy's usual interpolation, and not this one, which hasn't been tested against measurement. It's least sure for the softest sound waves, which it can make too stiff or too soft, and so for the displacements, above all in layers, chains or molecules."}, "notes": ["The force constants are from frozen waves at 6 distinct wavevectors, on a superlattice that is at least 12 Å across. One further wave was calculated apart, and the interpolation doesn't use it.", "The LO–TO splitting is from Born charges and ε∞ found by perturbation theory in our DFT code with r²SCAN.", "The optical frequencies at Γ are without the shift of the longitudinal modes.", "The sums over the modes are given whether or not the crystal survives to each temperature, and leave out anharmonicity and thermal expansion.", "The sums also lack the part of the 4f electrons that are held in the core.", "An instability between the calculated wavevectors could be missed, as could a weak one to a uniform strain.", "The Debye temperature is that of a Debye spectrum with the same mean frequency, and can lie far from the usual one, which rests on the sound waves.", "Wavevectors q are in the reciprocal axes of the conventional cell.", "Our tests of these vibrations against measurement had no crystal with a partly filled 4f shell in the core.", "The remaining notes are on the crystal's structure and ground state.", "Sm is calculated as trivalent, with its 4f electrons held in the core, so their moment and levels are left out. Its PAW file is pslibrary's, regenerated with an added f projector that was set by agreement with VASP.", "Sm's empty 4f level may really lie below the conduction band, and narrow the gap.", "The gap in r²SCAN is usually too narrow, unless a real 4f level lies inside it."], "structure": {"cell": {"a": 10.383, "b": 7.38, "c": 6.918, "beta": 106.84}, "sites": [["Sm", "4i", 0.2229, 0, 0.1125], ["Mo", "4i", 0.3626, 0, 0.7324], ["O", "4i", 0.2947, 0, 0.4709], ["O", "4i", 0.4617, 0, 0.2053], ["O", "8j", 0.1969, 0.3142, 0.1513], ["Cl", "4i", 0.0104, 0, 0.7621]], "relaxed_in": "r²SCAN", "starting_structure": "a calculated one from the Materials Project"}, "values": {"has_imaginary_modes": false, "highest_frequency_cm-1": 997, "optical_frequencies_at_gamma_cm-1": [52, 70, 82, 90, 103, 114, 119, 121, 135, 140, 158, 160, 172, 178, 186, 210, 212, 217, 220, 230, 231, 271, 288, 292, 307, 320, 329, 335, 352, 395, 401, 768, 812, 823, 838, 869, 906, 959, 965], "highest_longitudinal_frequency_at_gamma_cm-1": 996, "frequencies_at_zone_boundary_cm-1": {"q = (0, 0, 1/2)": [30, 53, 57, 69, 76, 85, 90, 114, 114, 115, 131, 152, 152, 156, 163, 166, 170, 176, 194, 212, 223, 226, 232, 238, 281, 283, 308, 315, 315, 329, 342, 349, 394, 411, 769, 811, 831, 840, 863, 948, 969, 994], "q = (1, 0, 0)": [33, 39, 58, 65, 66, 85, 93, 102, 106, 118, 142, 142, 149, 154, 156, 174, 183, 192, 211, 212, 220, 232, 233, 238, 276, 285, 285, 307, 315, 330, 331, 353, 386, 426, 768, 813, 856, 861, 873, 934, 961, 963], "q = (1/2, 1/2, 0)": [48, 53, 63, 75, 80, 95, 104, 104, 115, 123, 133, 139, 150, 158, 165, 170, 176, 183, 197, 209, 217, 236, 238, 243, 288, 289, 297, 298, 315, 318, 342, 352, 389, 404, 805, 827, 840, 848, 865, 942, 963, 965], "q = (1, 0, 1/2)": [52, 57, 69, 77, 92, 92, 96, 102, 120, 121, 128, 146, 150, 157, 170, 174, 179, 181, 201, 212, 219, 221, 223, 237, 283, 297, 302, 308, 311, 311, 352, 359, 385, 413, 770, 811, 812, 854, 916, 919, 961, 977], "q = (1/2, 1/2, 1/2)": [60, 66, 77, 80, 90, 95, 106, 110, 120, 125, 128, 146, 154, 162, 164, 170, 179, 180, 199, 201, 212, 218, 237, 239, 287, 292, 302, 306, 321, 326, 345, 354, 386, 398, 794, 798, 830, 854, 895, 925, 963, 979]}, "dispersion_cm-1": {"(ζ, 0, 0)": {"ζ = 0": [0, 0, 0, 52, 70, 82, 90, 103, 114, 119, 121, 136, 140, 160, 172, 178, 181, 194, 210, 213, 220, 230, 231, 252, 271, 292, 295, 307, 320, 329, 340, 352, 395, 401, 768, 812, 838, 849, 869, 951, 965, 980], "ζ = 1/2*": [20, 40, 55, 71, 72, 87, 94, 97, 104, 119, 128, 139, 145, 151, 160, 179, 183, 188, 195, 219, 222, 233, 233, 251, 273, 289, 290, 313, 316, 329, 337, 353, 388, 414, 768, 813, 845, 857, 868, 949, 962, 970], "ζ = 1": [33, 39, 58, 65, 66, 85, 93, 102, 106, 118, 142, 142, 149, 154, 156, 174, 183, 192, 211, 212, 220, 232, 233, 238, 276, 285, 285, 307, 315, 330, 331, 353, 386, 426, 768, 813, 856, 861, 873, 934, 961, 963]}, "(0, ζ, 0)": {"ζ = 0": [0, 0, 0, 52, 74, 82, 90, 103, 114, 119, 122, 135, 158, 160, 167, 172, 178, 186, 210, 213, 217, 220, 231, 247, 277, 288, 292, 307, 321, 329, 335, 352, 395, 401, 812, 823, 838, 869, 882, 906, 959, 965], "ζ = 1/2*": [29, 36, 68, 70, 80, 93, 101, 106, 116, 126, 132, 139, 156, 161, 163, 172, 183, 188, 204, 204, 215, 228, 235, 241, 284, 289, 291, 303, 315, 327, 334, 353, 390, 406, 801, 829, 838, 864, 881, 921, 959, 963], "ζ = 1": [33, 39, 58, 65, 66, 85, 93, 102, 106, 118, 142, 142, 149, 154, 156, 174, 183, 192, 211, 212, 220, 232, 233, 238, 276, 285, 285, 307, 315, 330, 331, 353, 386, 426, 768, 813, 856, 861, 873, 934, 961, 963]}, "(0, 0, ζ)": {"ζ = 0": [0, 0, 0, 52, 70, 82, 90, 103, 114, 119, 121, 140, 141, 159, 160, 172, 178, 203, 210, 213, 220, 230, 231, 249, 271, 292, 294, 307, 320, 329, 337, 352, 395, 413, 768, 812, 832, 838, 869, 954, 965, 995], "ζ = 1/4*": [19, 32, 54, 63, 69, 80, 95, 104, 107, 114, 129, 150, 152, 156, 162, 169, 171, 187, 204, 211, 223, 229, 231, 244, 273, 292, 299, 315, 318, 330, 334, 353, 394, 412, 769, 812, 832, 839, 866, 950, 968, 994], "ζ = 1/2": [30, 53, 57, 69, 76, 85, 90, 114, 114, 115, 131, 152, 152, 156, 163, 166, 170, 176, 194, 212, 223, 226, 232, 238, 281, 283, 308, 315, 315, 329, 342, 349, 394, 411, 769, 811, 831, 840, 863, 948, 969, 994]}}, "density_of_states": {"bin_width_cm-1": 50, "percent_of_modes": [2, 14, 14, 14, 13, 7, 10, 5, 2, 0, 0, 0, 0, 0, 0, 2, 5, 4, 2, 5]}, "mean_frequency_cm-1": 329, "mean_frequency_by_element_cm-1": {"Sm": 130, "Mo": 304, "O": 427, "Cl": 159}, "debye_temperature_of_the_mean_frequency_K": 630, "widest_gap_cm-1": 342, "branch_groups": [{"branches": 24, "range_cm-1": [0, 253], "kinetic_energy_percent": {"O": 34, "Sm": 25, "Cl": 24, "Mo": 17}}, {"branches": 8, "range_cm-1": [271, 360], "kinetic_energy_percent": {"O": 90}}, {"branches": 2, "range_cm-1": [385, 426], "kinetic_energy_percent": {"O": 84, "Mo": 14}}, {"branches": 8, "range_cm-1": [768, 997], "kinetic_energy_percent": {"O": 85, "Mo": 14}}], "zero_point_energy_meV_per_atom": 61.1, "vibrational_free_energy_meV_per_atom": {"50 K": 61, "100 K": 58, "200 K": 44, "298 K": 22, "600 K": -84, "1000 K": -279}, "vibrational_entropy_J_per_K_mol_atoms": {"50 K": 2.7, "100 K": 8.2, "200 K": 18.1, "298 K": 25.5, "600 K": 40.5, "1000 K": 52.6}, "isochoric_heat_capacity_J_per_K_mol_atoms": {"50 K": 5.1, "100 K": 11.2, "200 K": 17.0, "298 K": 19.7, "600 K": 23.0, "1000 K": 24.2}, "isochoric_specific_heat_at_298_K_J_per_g_K": 0.399, "mean_on_site_force_constant_N_per_m": {"Sm": 185, "Mo": 974, "O": 258, "Cl": 65}, "rms_displacement_along_one_axis_at_298_K_Å": {"Sm": 0.086, "Mo": 0.086, "O": 0.125, "Cl": 0.145}, "rms_displacement_along_one_axis_at_0_K_Å": {"Sm": 0.033, "Mo": 0.035, "O": 0.066, "Cl": 0.064}, "rms_displacement_by_axis_at_298_K_Å": {"Sm": {"a": 0.084, "b": 0.089, "c": 0.082}, "Mo": {"a": 0.081, "b": 0.098, "c": 0.076}, "O": {"a": 0.118, "b": 0.137, "c": 0.117}, "Cl": {"a": 0.099, "b": 0.209, "c": 0.102}}}, "ground_state": {"method": "r²SCAN", "program": "our DFT code", "energy_above_hull_meV_per_atom": 0, "magnetic_order_without_4f_moments": "none"}, "notes_on_the_results": {"notes": ["For the interpolation, each force constant, apart from the dipoles' part, which is summed by Ewald's method, is shared among its pair's periodic images, with weights that fall as the seventh power of their distance, and the shares are then adjusted to meet Born and Huang's conditions of rotational invariance and zero stress. That leaves the modes at the superlattice's own wavevectors as they were calculated.", "Calculated apart, the lowest mode is 9 cm⁻¹ at q = (1/4, 0, −1/8), where the interpolation gives 11.", "The zone's boundary is listed only where a wave doubles the cell. The softest mode there has 40% of its kinetic energy on Sm, 23% on Mo, 21% on Cl and 16% on O, and moves the atoms mostly along b. Cl moves furthest.", "The dispersion's lines are in the reciprocal axes of the conventional cell, and run from Γ up to the wave that doubles the primitive cell. A point with * is interpolated, which is least sure for the lowest branches, and can make a real mode imaginary, or an imaginary one real. At ζ = 0 the longitudinal modes have their shift for that direction."]}, "run_times": {"this_property": ["Our DFT code, r²SCAN single point, 28 runs (14 atoms): from 20 s (96 k-points) to 40 s (72 k-points) on 4 vCPUs, summing to 13 min.", "Our DFT code, r²SCAN single point, 94 runs: from 14 s (28 atoms, 36 k-points) to 2.5 min (112 atoms, 12 k-points) on 16 vCPUs, summing to 57 min.", "Our DFT code, r²SCAN DFPT permittivity and Born charges with their ground state (14 atoms, 45 k-points, 96-point k-mesh for the field's response in a reduced basis, 256-point k-mesh for the sum of the electric susceptibility): 2.3 min on 16 vCPUs (AMD EPYC).", "phonopy, phonon spectrum and thermal properties from given force constants (14 atoms): 3 s on 4 vCPUs (AMD EPYC).", "phonopy, phonon spectrum and thermal properties from given force constants (14 atoms): 24 s on 1 vCPU (Intel Xeon).", "phonopy, phonon density of states from given force constants (14 atoms): 7 s on 1 vCPU (Intel Xeon).", "phonopy, phonon dispersion from given force constants (14 atoms): 1 s on 1 vCPU (Intel Xeon).", "Together these used 17 vCPU-hours."]}}